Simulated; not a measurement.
{"step": "cyclo[CCCHCHCHCH]* → cyclo[CCCCHCHCH]* + H*", "face": "tetragonal WSi₂(112)", "about": "Part of a network of reactions for the thermal atomic layer deposition of WSi2 on itself. The slab was cut from the crystal at rev-vdW-DF2's lattice (a = 3.226, c = 7.858 Å), and is 8.4 Å thick, with its lowest 57% of atoms held and Si outermost. In rev-vdW-DF2 it had the lowest surface energy of 19 endings of 9 low-index faces that aren't polar, each in its smallest cell, at chemical potentials midway between those of the film's equilibria with its two neighbouring solids. In rev-vdW-DF2's tests of this slab with Cl, CO and an adatom, a finer k-mesh than the energies' moved an energy of adsorption by up to 0.005 eV (0.3%), a wider cell (where the site was the same) by 0.04 eV (2.4%), and more held layers by 0.09 eV (5.5%), where the percentages are of those energies' mean size. Its outer atoms shift off their symmetric places, in patterns that lie within 0.02 eV a cell of one another. The film is taken to be this form of the crystal, though it may grow in another, or be amorphous.", "method": "Plane-wave PAW DFT in our DFT code. rev-vdW-DF2 made the structures and vibrations, from starts that learned potentials proposed, and r²SCAN+rVV10, optB88-vdW and RPBE are single points on those structures. optB88-vdW is close kin to rev-vdW-DF2, so their agreement shows little, and RPBE has no dispersion, so it binds large fragments too weakly. A star marks what is adsorbed. Each fragment is alone in its cell on a clean face, where a film that grows is crowded and rough. Energies are electronic, with no zero-point energy unless they say so. The slab is W24Si60, with its lowest 48 atoms held, in a cell of 1.24 nm² by 27.5 Å, with a dipole correction. Its k-mesh is 2×2 shifted for structures and 3×3 for energies, which are extrapolated from a Gaussian smearing of 0.2 eV. Each energy had a search for lower electronic states. rev-vdW-DF2's also tested for a magnet, and the other methods have spin only where it found one. Wavenumbers are with the slab held still, so by the reduced mass the stretch of a bond to one of its atoms is too low, by up to about half where that atom is much the lighter. Reactants and products are each at their lowest found, and apart, from runs that aren't among those timed here. Atoms count as bonded within 1.22 times the sum of their covalent radii plus 0.1 Å, and hollows of different stacking aren't told apart.", "search": "The learned potential PET-MAD began 18 scans and 40 guesses with the bonds half made, and refined the lowest, which it also tried at 24 other places. Another learned potential climbed from 32 copies of the lowest tops. DFT tried 4 of the lowest paths, and a lower one may exist. Moves between sites and conformers are taken to be faster than the step. One calculator jumped between all these structures, which is the likely cause of any warning on its trajectory's energy.", "known_errors": ["Against 15 barriers of small molecules on Ru, Rh, Ir and NiAl, derived from measurements (three are those of functionals that match molecular beams, one of them RPBE), the mean absolute error was 0.41 eV (46% of the mean size) in rev-vdW-DF2, 0.50 (55%) in r²SCAN+rVV10, 0.35 (39%) in optB88-vdW and 0.16 (18%) in RPBE. On average rev-vdW-DF2 put the 7 from the gas 0.56 eV (77%) too low, the 5 splittings on the surface 0.29 eV (31%) too low and the 3 recombinations 0.28 eV (22%) too high. In rev-vdW-DF2, 29 differences between them of over 0.2 eV (0.87 on average) were 58% off, and 86% had the right sign. So rev-vdW-DF2 missed our pass mark (0.2 eV and 25%, with differences under 50% off and 85% right in sign). RPBE met it. Trends between faces are barely tested. No measured case had a halogen, a precursor or a large ligand, or was on Mo or a silicide.", "A random 162 steps were searched again on PET-MAD alone, about three times as hard and from another seed. In rev-vdW-DF2 its top was over 0.1 eV lower (about 14% of a typical barrier) in 24, and that much higher in 11. Only 10 of the lower ones were converged saddles that lead to the products, and those were at most 0.5 eV lower.", "As a test of the program alone, VASP made r²SCAN+rVV10 single points on the same structures for 1099 steps of smaller fragments without spin. Its barriers differed from our DFT code's by a mean 0.004 eV (0.6% of their mean size), and by at most 0.03."], "outcome": "The top is a saddle that was converged on DFT's forces, with a negative curvature along its mode. DFT relaxations from its two sides gave the structures before and after it. Those could stop at 0.05 eV/Å, so either may be a shelf and no true minimum.", "top_above_the_reactants_eV": {"rev-vdW-DF2": 1.38, "r²SCAN+rVV10": 1.46, "optB88-vdW": 1.49, "RPBE": 1.6, "range": "0.22 eV, 15% of their mean size (0.11 eV without RPBE)"}, "reaction_energy_eV": {"rev-vdW-DF2": -0.28, "r²SCAN+rVV10": -0.37, "optB88-vdW": -0.27, "RPBE": -0.12, "range": "0.25 eV, 96% of their mean size (0.10 eV without RPBE)", "signs": "agree"}, "rates": {"about": "By transition-state theory, at kT/h over the highest in free energy of the top and the two sides, with no tunnelling, diffusion or count of equivalent paths. Where two fragments meet, a constant is per site, and is to be multiplied by both coverages. The adsorbate's atoms vibrate harmonically on a rigid slab, with imaginary modes and those under 50 cm⁻¹ raised to that, which understates the entropy of what is loosely bound.", "°C": [200, 300, 400], "forward": {"rev-vdW-DF2_zero_point_change_to_the_top_eV": -0.16, "rev-vdW-DF2_prefactor_over_the_top_at_300_°C_per_s": "1.2e+12", "log10_rate_constant_per_s": {"rev-vdW-DF2": [-1.0, 1.4, 3.0], "r²SCAN+rVV10": [-1.8, 0.7, 2.4], "optB88-vdW": [-2.1, 0.4, 2.2], "RPBE": [-3.2, -0.5, 1.4], "range": [2.2, 1.9, 1.6], "range_without_RPBE": [1.1, 1.0, 0.8]}}, "backward": {"rev-vdW-DF2_zero_point_change_to_the_top_eV": -0.05, "rev-vdW-DF2_prefactor_over_the_top_at_300_°C_per_s": "3.2e+12", "log10_rate_constant_per_s": {"rev-vdW-DF2": [-4.7, -1.7, 0.4], "r²SCAN+rVV10": [-6.5, -3.2, -0.8], "optB88-vdW": [-5.8, -2.6, -0.3], "RPBE": [-5.4, -2.2, 0.0], "range": [1.8, 1.5, 1.2], "range_without_RPBE": [1.8, 1.5, 1.2]}}}, "in_rev-vdW-DF2": {"apart": {"cyclo[CCCHCHCHCH]*": "C to 1 Si (×2)", "cyclo[CCCCHCHCH]*": "C to 1 Si (×3)", "H*": "H to 1 Si"}, "along_the_path": {"before": {"eV_against_the_top_on_the_structures_mesh": -0.04, "parting_C3–H4_Å": 1.14, "bonded": "C to 1 Si (×3)"}, "top": {"eV_against_the_top_on_the_structures_mesh": 0.0, "parting_C3–H4_Å": 1.23, "bonded": "C to 1 Si (×3)"}, "after": {"eV_against_the_top_on_the_structures_mesh": -1.21, "parting_C3–H4_Å": 2.46, "bonded": "C to 1 Si (×3); H to 1 W"}}, "at_the_top": {"bonds_to_the_slab_Å": {"C1–Si(s)": [1.9], "C2–Si(s)": [1.85], "C3–Si(s)": [1.95]}, "own_bonds_Å": {"C1–C2": 1.42, "C2–C3": 1.47, "C3–H4": 1.23, "C3–C5": 1.46, "C5–C7": 1.38, "C1–C9": 1.39, "C7–C9": 1.43}, "bader_charge_e": -1.97, "bader_charges_e": {"C1": -0.65, "C2": -0.78, "C3": -0.63, "C5": -0.01, "C7": -0.01, "C9": -0.01}, "work_function_eV": {"clean": 4.63, "with_it": 4.28}, "largest_move_of_a_slab_atom_Å": 0.46, "wavenumbers_cm-1": "96i 137 165 223 291 298 348 442 547 612 654 692 795 837 915 942 980 989 1033 1105 1151 1220 1299 1355 1418 1501 1590 3065 3076 3089", "structure_Å": "C1 0.00 0.00 1.57; C2 -1.10 0.65 0.96; C3 -1.56 1.94 1.46; H4 -0.85 2.78 0.91; C5 -1.32 2.16 2.88; H6 -1.82 2.98 3.40; C7 -0.35 1.42 3.52; H8 -0.12 1.63 4.56; C9 0.39 0.41 2.84; H10 1.25 -0.05 3.34; Si(s) 0.79 -0.93 0.11; Si(s) -1.98 -0.20 -0.44; Si(s) -2.78 2.57 0.07"}}, "run_times": ["a search for a fragment's poses with the learned potential PET-MAD (94 atoms): 697 s on 16 vCPUs (AMD EPYC).", "a search for a step's saddles with the learned potential PET-MAD (94 atoms): 1,106 s on 16 vCPUs (AMD EPYC).", "rev-vdW-DF2 search for a saddle and its ends in our DFT code, with the learned potential PET-MAD choosing the steps, 2 runs (94 atoms): 422 to 634 s each on 16 vCPUs (AMD EPYC).", "rev-vdW-DF2 relaxation of a slab in our DFT code (84 atoms): 26 s on 16 vCPUs (AMD EPYC).", "rev-vdW-DF2 single point on a slab in our DFT code, with a search for lower electronic states, 3 runs (84 to 94 atoms): 15 to 298 s each on 16 vCPUs (AMD EPYC).", "r²SCAN+rVV10 single point on a slab in our DFT code, with a search for lower electronic states, 2 runs (84 to 94 atoms): 90 to 178 s each on 16 vCPUs (AMD EPYC, Intel Xeon).", "optB88-vdW single point on a slab in our DFT code, with a search for lower electronic states, 2 runs (84 to 94 atoms): 30 to 179 s each on 16 vCPUs (AMD EPYC, Intel Xeon).", "RPBE single point on a slab in our DFT code, with a search for lower electronic states, 2 runs (84 to 94 atoms): 33 to 39 s each on 16 vCPUs (AMD EPYC, Intel Xeon).", "searches for saddles and their ends with a learned potential, and not DFT (94 atoms): 32 s on one shared H100.", "rev-vdW-DF2 force constants of an adsorbate by finite differences in our DFT code, 2 runs (94 atoms): 1,053 to 1,179 s each on 16 vCPUs (Intel Xeon)."]}